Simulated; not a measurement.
{"formula": "Mg3Ag5", "space_group": "P4/mmm", "property": "plasma frequency and Fermi velocity", "method": {"name": "r²SCAN", "program": "The DFT code and BoltzTraP2 26.3.1", "known_error": "In our tests on 28 metals, its plasma frequencies missed the measured ones by 13% in the median and were mostly too high, most of all in the magnets Fe and FeSn, at 1.7 and 2.6 times the measured."}, "notes": ["BoltzTraP2 interpolated the bands from 900 irreducible k-points. The sums over the Fermi surface are at 300 K, without spin–orbit coupling. The plasma frequency is Drude's, unscreened. All electrons are taken to have one mean free path λ, which isn't calculated. Correlations that make electrons heavier are left out."], "values": {"plasma_frequency_eV": 7.5, "rms_fermi_velocity_1e5_m_per_s": 11.8, "resistivity_times_mean_free_path_1e-16_ohm_m2": 10.6, "lowest_plasma_frequency_eV": 6.96, "highest_plasma_frequency_eV": 7.76, "resistivity_times_mean_free_path_along_best_axis_1e-16_ohm_m2": 9.96, "resistivity_times_mean_free_path_along_worst_axis_1e-16_ohm_m2": 12.2}, "structure": {"cell": {"a": 3.374, "c": 12.477}, "sites": [["Mg", "1a", 0, 0, 0], ["Mg", "2h", 0.5, 0.5, 0.3711], ["Ag", "1b", 0, 0, 0.5], ["Ag", "2g", 0, 0, 0.2494], ["Ag", "2h", 0.5, 0.5, 0.1227]], "relaxed_in": "r²SCAN", "starting_structure": "a calculated one from the Open Quantum Materials Database"}, "ground_state": {"method": "r²SCAN", "program": "dft", "energy_above_hull_meV_per_atom": 13, "magnetic_order": "none"}, "notes_on_the_results": {"notes": ["The plasma frequency is 7.76 eV in the ab plane and 6.96 along c, with a root mean square of 7.50. On their own k-mesh, these sums have 0.28 states per eV and atom at the Fermi level.", "The resistivity times λ is 9.96 × 10⁻¹⁶ Ω m² in the ab plane and 12.2 along c, with a harmonic mean of 10.6."]}, "run_times": {"this_property": ["r²SCAN single point with band energies, 2 runs (8 atoms, 324 k-points): 11 s (bands at 70 k-points) and 15 s (bands at 156 k-points) on 4 vCPUs (AMD EPYC).", "r²SCAN single point with band energies, 5 runs (8 atoms, 324 k-points): from 9 s (bands at 360 k-points) to 17 s (bands at 320 k-points) on 16 vCPUs (AMD EPYC), summing to 65 s.", "BoltzTraP2, band interpolation and Boltzmann transport, 4 runs (8 atoms, 6 bands): from 11 s (360 irreducible k-points) to 15 s (900 irreducible k-points) on 4 vCPUs (AMD EPYC), summing to 53 s.", "Together these used 23 vCPU-minutes."]}}